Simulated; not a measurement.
{"formula": "Sb2Te3", "space_group": "R-3m", "property": "relaxed structure and ground state", "method": {"name": "r²SCAN-L", "program": "VASP 6.6.1", "in_general": "The crystal is relaxed with density functional theory in VASP, a plane-wave PAW code, using r²SCAN-L, a meta-GGA functional that takes the density's Laplacian in place of the orbitals' kinetic energy, with spin. DFT starts from a learned potential's guess (PET-MAD or PET-OMat) where that lies near the starting structure, and from the starting structure too where the guess goes far. A few collinear magnetic orders are tried wherever a moment survives, and the relaxation keeps the starting symmetry unless such an order lowers it. All this is at 0 K, for perfectly ordered crystals, without zero-point energy, spin–orbit coupling, a Hubbard U or long-range dispersion forces. VASP gives the energies, forces and stresses, and our own optimiser moves the atoms and the cell, with the stress corrected for the finite cutoff. With moments it converges badly in VASP at these settings. In our tests on 16 small magnets a tenth of its runs failed, and only four crystals had a result after four or more hours on 16 CPUs. Four elements that it doesn't take here converged in it to energies that seem too low by over 0.1 eV per atom, and a compound could do the same.", "caveats": ["Spin–orbit coupling, which is left out, may narrow or close this gap. In our tests on 257 tellurides, pooled over methods from PBE and r²SCAN to hybrids and G₀W₀, it took 0.2 eV off the gap in the median, and up to 0.6.", "In our tests this functional took one or more elements, which it isn't run on, to energies that seem too low by over 0.1 eV per atom. A compound could do the same."]}, "values": {"volume_Å3_per_atom": 34.67, "density_g_per_cm3": 6.0, "formation_energy_eV_per_atom": -0.116, "band_gap_eV": 0.55, "least_direct_gap_eV": 0.55, "magnetic_order": "none"}, "structure": {"cell": {"a": 4.308, "c": 32.368}, "sites": [["Sb", "6c", 0, 0, 0.3952], ["Te", "3a", 0, 0, 0], ["Te", "6c", 0, 0, 0.2192]], "relaxed_in": "r²SCAN-L", "starting_structure": "a measured one from the Crystallography Open Database", "before_relaxation": {"space_group": "R-3m", "cell": {"a": 4.264, "c": 30.458}, "sites": [["Sb", "6c", 0, 0, 0.3988], ["Te", "3a", 0, 0, 0], ["Te", "6c", 0, 0, 0.2128]]}}, "measured": ["Measured at 302 K: a = 4.264 Å and c = 30.458 Å (Anderson and Krause, Acta Crystallographica B, 1974; COD 9007590). The relaxed volume is 8.5% larger. In the measured cell, the relaxed fractional coordinates put every atom within 0.20 Å of its measured place."], "notes_on_the_results": {"notes": ["Relaxed Sb₂Te₃: space group R-3m, 5 atoms in the primitive cell, 34.67 Å³ per atom, 6.00 g/cm³", "Neighbours: Sb has 6 Te (3 at 3.01 and 3 at 3.19 Å) [SbTe₆ octahedron, angles 85 to 92°]. Te1 has 6 Sb at 3.19 Å. Te2 has 3 Sb at 3.01 Å.", "The strongest bonds, judged by their lengths, form layers, and the shortest contact between those is Te–Te at 4.22 Å.", "DFT ends in this structure both from the starting structure and from a learned potential's guess.", "Formation energy: −0.116 eV per atom, from rhombohedral Sb (space group R-3m) and trigonal Te (space group P3_121).", "Magnetism: no moments survive from a start with parallel spins.", "Band gap (r²SCAN-L): 0.55 eV, direct, at Γ. Spin–orbit coupling, which is left out, may narrow or close this gap. In our tests on 257 tellurides, pooled over methods from PBE and r²SCAN to hybrids and G₀W₀, it took 0.2 eV off the gap in the median, and up to 0.6."]}, "run_times": {"this_calculation": ["VASP, r²SCAN-L single point, 2 runs (5 atoms, 49 k-points, spin-polarised, light settings): 2.3 to 4.1 min each on 4 vCPUs (AMD EPYC).", "The learned potential PET-OMat, finite-difference Hessian to precondition DFT's relaxation, 5 runs (5 atoms): 8 to 10 s each on 4 vCPUs (AMD EPYC), summing to 45 s.", "VASP, r²SCAN-L relaxation, 4 runs (5 atoms): from 5.4 min (49 k-points, 3 steps) to 35 min (64 k-points, 9 steps) on 4 vCPUs (AMD EPYC), summing to 83 min.", "VASP, r²SCAN-L relaxation (5 atoms, 121 k-points, 5 steps): 20 min on 16 vCPUs (AMD EPYC).", "VASP, r²SCAN-L single point with band energies (5 atoms, 121 k-points, bands at 114 k-points): 6.8 min on 4 vCPUs (AMD EPYC).", "Together these used 12 vCPU-hours."]}}